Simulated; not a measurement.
{"formula": "Ni6CuAl", "space_group": "P4/mmm", "property": "Bader charges", "method": {"name": "r²SCAN, with Bader's analysis of the density", "program": "our DFT code", "known_error": "In our tests on over 100 crystals, our DFT code's and VASP's mean charges of an element differed by 0.01 e in the median, and by about 0.3 e at most, in perchlorates, where our DFT code's match a calculation with all the electrons."}, "notes": ["Sites are numbered by element in the order of the structure's list, and are given only where an element's atoms differ by 0.05 e or more.", "A Bader charge is not an oxidation state: in a salt it's usually smaller, and in an alloy it also counts how the atoms share the space.", "Our own script averages the atoms' charges, and gives any maximum of the density on a bond between two like atoms of a non-metal or metalloid to those atoms.", "Electrons between the atoms, as in an electride, count as an atom's unless the density has a maximum there.", "The remaining notes are on the crystal's structure and ground state.", "r²SCAN can give a metal moments that are too large, or that the real one lacks, and can choose the wrong order."], "values": {"mean_charges_e": {"Ni": -0.35, "Cu": 0.04, "Al": 2.08}, "charges_of_unlike_sites_e": {"Ni1": -0.04, "Ni2": -0.66, "Ni3": -0.35}, "mean_basin_volumes_Å3": {"Ni": 11.9, "Cu": 10.5, "Al": 4.8}}, "structure": {"cell": {"a": 3.51, "c": 7.044}, "sites": [["Ni", "1a", 0, 0, 0], ["Ni", "1b", 0, 0, 0.5], ["Ni", "4i", 0, 0.5, 0.2484], ["Cu", "1c", 0.5, 0.5, 0], ["Al", "1d", 0.5, 0.5, 0.5]], "relaxed_in": "r²SCAN", "starting_structure": "a calculated one from the Materials Project"}, "ground_state": {"method": "r²SCAN", "program": "our DFT code", "energy_above_hull_meV_per_atom": 38, "magnetic_order": "ferromagnetic"}, "run_times": {"this_property": ["Our DFT code, r²SCAN single point with Bader charges (8 atoms, 980 k-points, spin-polarised): 2.1 min on 4 vCPUs (Intel Xeon)."]}}